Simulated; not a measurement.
{"formula": "NaLi2AsSe4", "space_group": "I-42m", "property": "relaxed structure and formation energy", "method": {"name": "r²SCAN+rVV10", "program": "dft"}, "notes": ["A learned potential took the relaxation's first steps, and DFT finished it. No distortion of lower symmetry was looked for, except any that an order of spins or orbitals brings, so the crystal may be unstable against one.", "The hull is built from a list of measured and predicted phases of these elements, in the same method. Most of those were relaxed by a learned potential and then loosely by DFT, which in a few left the potential's cell as it was.", "The formation energy is relative to bcc Na, bcc Li, grey As and trigonal Se.", "Our list of phases has no other structure of this formula, so none was compared.", "The gap in r²SCAN+rVV10 is typically 20 to 30% too narrow, by our tests."], "values": {"formation_energy_eV_per_atom": -0.844, "energy_above_hull_meV_per_atom": 9, "cohesive_energy_eV_per_atom": 3.12, "band_gap_eV": 1.13, "gap_is_direct": true, "least_direct_gap_eV": 1.13, "density_g_per_cm3": 3.74, "volume_Å3_per_atom": 23.76, "magnetic_order": "none", "dimensions_of_bonding": 3, "is_polar": false, "nearest_neighbours_Å": {"As–Se": 2.33, "Li–Se": 2.54, "Na–Se": 3.09}, "neighbours": {"Na": "8 Se (4 at 3.09 and 4 at 3.53 Å) [NaSe₈ triangular dodecahedron]", "Li": "4 Se at 2.54 Å [LiSe₄, with angles of 96 and 142°]", "As": "4 Se at 2.33 Å [AsSe₄ tetrahedron]", "Se": "1 As at 2.33 Å, 2 Li at 2.54 Å and 2 Na at 3.09 and 3.53 Å"}, "shortest_distances_of_other_pairs_Å": {"Na–Li": 3.96}, "lowest_mixture_of_other_formulas": [{"formula": "NaAsSe2", "space_group": "Pc", "share_of_atoms": 0.5, "formation_energy_eV_per_atom": -0.64, "structure_is_from": "the Materials Project"}, {"formula": "Li2Se", "space_group": "Fm-3m", "share_of_atoms": 0.375, "formation_energy_eV_per_atom": -1.42, "structure_is_from": "the Materials Project"}, {"formula": "Se", "share_of_atoms": 0.125}], "energy_above_that_mixture_meV_per_atom": 9}, "structure": {"cell": {"a": 6.686, "c": 8.504}, "sites": [["Na", "2a", 0, 0, 0], ["Li", "4d", 0, 0.5, 0.25], ["As", "2b", 0, 0, 0.5], ["Se", "8i", 0.2039, 0.2039, 0.3472]], "relaxed_in": "r²SCAN+rVV10", "before_relaxation": {"source": "a calculated one from the Alexandria database", "space_group": "I-42m", "cell": {"a": 6.709, "c": 8.92}, "sites": [["Na", "2a", 0, 0, 0], ["Li", "4d", 0, 0.5, 0.25], ["As", "2b", 0, 0, 0.5], ["Se", "8i", 0.205, 0.205, 0.35]]}}, "notes_on_the_results": {"notes": ["Through its 8 Se, Na shares edges with 8 Li and 2 As, and corners with 8 Na and 4 As. Through its 4 Se, Li shares edges with 4 Na, and corners with 4 Li (Li–Se–Li 137°) and 4 As. Through its 4 Se, As shares edges with 2 Na, and corners with 4 Na and 8 Li.", "No moments survive from a start with parallel spins.", "The band gap is direct, at the zone-boundary point k = (0, 0, 1). Here k is in the reciprocal axes of the conventional cell."], "on_the_method": {"known_error": "On compounds with a large volume per atom in our tests, it missed measured formation enthalpies by 0.06 eV per atom and volumes by 1.7% on average. Its competing phases and elements may have used any of our builds. Put on one zero, their energies agreed within 0.13 meV per atom in nine of ten, but about one magnetic run in fifty ended in another state."}}, "run_times": {"relaxation_and_ground_state": ["The learned potential PET-MAD, first guess at the structure, which DFT may not use (8 atoms): 12 s on 4 vCPUs (AMD EPYC).", "r²SCAN+rVV10 single point, 2 runs (8 atoms): 11 s (192 k-points) and 12 s (75 k-points, spin-polarised) on 4 vCPUs (Intel Xeon).", "r²SCAN+rVV10 relaxation (8 atoms, 75 k-points, 7 steps): 17 s on 4 vCPUs (Intel Xeon).", "r²SCAN+rVV10 single point with band energies, 2 runs (8 atoms, 75 k-points): 7 s (bands at 10 k-points) and 15 s (bands at 59 k-points) on 4 vCPUs (Intel Xeon).", "Together these used 4.9 vCPU-minutes."]}}